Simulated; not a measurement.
{"formula": "RhTeBr", "space_group": "P3m1", "property": "effective masses", "method": {"name": "r²SCAN+rVV10 without spin–orbit coupling or phonons, as the bare bands' conductivity masses, averaged over each edge's carriers at 300 K", "program": "The DFT code and BoltzTraP2 26.3.1", "known_error": "We have no test on the edges of a gap that may lie between d levels, whose masses depend strongly on the functional."}, "notes": ["A carrier's mass is the harmonic mean over directions.", "The distance to the next band is the least at one k-point, among the states within 0.1 eV of the edge.", "Spin–orbit coupling on its heavy atoms can change the masses markedly.", "Coordinates of k are in the reciprocal axes of the conventional cell."], "caution": "The crystal's structure or ground state is in some doubt; see the notes after the results.", "structure": {"cell": {"a": 3.737, "c": 6.238}, "sites": [["Rh", "1a", 0, 0, 0], ["Te", "1b", "1/3", "2/3", 0.2238], ["Br", "1c", "2/3", "1/3", 0.7497]], "relaxed_in": "r²SCAN+rVV10", "starting_structure": "a calculated one from the Alexandria database"}, "values": {"electron_mass_mₑ": 0.87, "electron_masses_by_direction_mₑ": {"in the ab plane": 0.97, "along c": 0.72}, "electron_density_of_states_mass_mₑ": 1.6, "effective_density_of_conduction_states_at_300_K_per_cm3": 5.2e+19, "conduction_bottom_at": "K", "distance_to_the_next_conduction_band_eV": 0.43, "hole_mass_mₑ": 1.5, "hole_masses_by_direction_mₑ": {"in the ab plane": 1.6, "along c": 1.3}, "hole_density_of_states_mass_mₑ": 5.0, "effective_density_of_valence_states_at_300_K_per_cm3": 2.8e+20, "valence_top_at": "near k = (0.05, 0, 0)", "distance_to_the_next_valence_band_eV": 0.55}, "ground_state": {"method": "r²SCAN+rVV10", "program": "dft", "energy_above_hull_meV_per_atom": 5, "magnetic_order": "none"}, "notes_on_the_results": {"notes": ["The remaining notes are on the crystal's structure and ground state.", "The crystal lies 5 meV per atom above another structure of this formula, one built by analogy with a form of RhTeCl, in space group C2/m.", "In our tests on compounds of Rh, Ir, Pd, Pt or Au with oxygen or a halogen, so narrow a gap in r²SCAN+rVV10 was typically 45 to 65% narrower than HSE06's, which may itself be too wide."]}, "run_times": {"this_property": ["r²SCAN+rVV10 single point with band energies, 6 runs (3 atoms, 375 k-points): from 9 s (bands at 1 k-point) to 14 s (bands at 320 k-points) on 4 vCPUs (Intel Xeon), summing to 68 s.", "BoltzTraP2, band interpolation and Boltzmann transport (3 atoms, 3 bands, 591 irreducible k-points): 11 s on 4 vCPUs (Intel Xeon).", "Together these used 5.3 vCPU-minutes."]}}